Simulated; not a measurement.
{"formula": "La4Ni3O8", "space_group": "I4/mmm", "property": "lattice thermal conductivity", "of": {"temperature_K": 600}, "method": {"name": "the phonons' Boltzmann equation with three-phonon, four-phonon and isotope scattering but none by spins, and wave-like tunnelling between branches, on forces from r²SCAN+U", "program": "The DFT code, phono3py 4.13 and FourPhonon 1.3, with our own scripts for the force constants", "known_error": "In our test of r²SCAN near 300 K on 7 crystals with such strongly damped phonons, it was typically a factor of 1.4 from the measured value, and mostly too low. None of those was a metal or a magnet, or held hydrogen."}, "notes": ["The conductivity is a mean over directions, for the perfect lattice as it is at 0 K, whether or not that survives to this temperature.", "The force constants were fitted to the forces in 36 randomly displaced supercells, with Born charges found by perturbation theory with PBEsol+U, on the crystal as relaxed in that.", "The strongest bonds set the cubic forces' share, which says little of a loosely held atom.", "The carriers' medians are weighted by the heat that each mode carries, and that of the free path needn't be the product of the other two. These medians follow whichever modes still carry the heat, so more scattering can raise them.", "Branches are counted from the lowest at each wavevector.", "The phonons' mesh has 486 wavevectors, and a listed mode's share of the heat is that of all its equivalent wavevectors together. The modes nearest Γ also stand for the longer waves that the mesh misses, so their shares, and those of the lowest frequencies, depend on the mesh.", "Tunnelling between branches is in the conductivity, and is left out of the shares of the heat and of the medians. Tunnelling isn't calculated again for any figure in grains, with one isotope or without four-phonon scattering.", "The grains' walls are taken to scatter every phonon.", "The heat capacity and the diffusivity too are the vibrations' alone.", "Wavevectors q are in the reciprocal axes of the conventional cell.", "The remaining notes are on the crystal's structure and ground state.", "In our tests on oxides, the gap in r²SCAN with a U missed measured ones by 0.5 eV on average, and was about as often too wide as too narrow.", "r²SCAN+U can choose the wrong magnetic order, or give one to a crystal that really has none."], "caution": "Some of these results are doubtful; see the notes after them.", "structure": {"cell": {"a": 4.029, "c": 25.662}, "sites": [["La", "4e", 0, 0, 0.2992], ["La", "4e", 0, 0, 0.4339], ["Ni", "2a", 0, 0, 0], ["Ni", "4e", 0, 0, 0.1193], ["O", "4c", 0, 0.5, 0], ["O", "4d", 0, 0.5, 0.25], ["O", "8g", 0, 0.5, 0.1251]], "relaxed_in": "r²SCAN+U (U = 2.4 eV on Ni)", "starting_structure": "a measured one from the Crystallography Open Database"}, "values": {"conductivity_W_per_m_K": 2.7, "conductivity_by_axis_W_per_m_K": {"a": 3.2, "b": 3.2, "c": 1.7}, "isotopically_pure_conductivity_W_per_m_K": 2.7, "conductivity_in_100_nm_grains_W_per_m_K": 2.4, "lattice_thermal_diffusivity_mm2_per_s": 0.95, "isochoric_heat_capacity_MJ_per_m3_K": 2.86, "heat_carriers": {"median_free_path_nm": 5.0, "median_speed_km_per_s": 2.8, "median_lifetime_ps": 2.2, "percent_of_heat_capacity_that_carries_half_the_heat": 1.8}, "frequency_below_which_heat_is_carried_cm-1": {"50%": 80, "90%": 384}, "percent_of_heat_by_frequency_cm-1": {"0 to 50": 33, "50 to 100": 29, "100 to 150": 8, "150 to 200": 6, "200 to 250": 4, "250 to 300": 3, "300 to 350": 4, "350 to 400": 5, "400 to 450": 4, "over 450": 4}, "percent_of_heat_by_branch": {"1": 14, "2": 19, "3": 9, "4": 5, "5": 6, "6": 2, "7 to 45": 44}, "modes_that_carry_the_most_heat": [{"branch": 2, "at": "q = (1/9, 0, 1/3)", "equivalent_wavevectors": 8, "frequency_cm-1": 37, "speed_km_per_s": 3.5, "lifetime_ps": 17, "percent_of_heat": 6.1}, {"branch": 2, "at": "q = (1/9, 0, 0)", "equivalent_wavevectors": 4, "frequency_cm-1": 36, "speed_km_per_s": 3.6, "lifetime_ps": 23, "percent_of_heat": 5.3}, {"branch": 1, "at": "q = (1/9, 0, 1/3)", "equivalent_wavevectors": 8, "frequency_cm-1": 30, "speed_km_per_s": 3.7, "lifetime_ps": 12, "percent_of_heat": 4.7}, {"branch": 7, "at": "q = (1/9, 1/9, 1/3)", "equivalent_wavevectors": 8, "frequency_cm-1": 85, "speed_km_per_s": 5.3, "lifetime_ps": 4.7, "percent_of_heat": 3.1}, {"branch": 3, "at": "q = (0, 0, 1/3)", "equivalent_wavevectors": 2, "frequency_cm-1": 25, "speed_km_per_s": 5.7, "lifetime_ps": 29, "percent_of_heat": 2.8}, {"branch": 7, "at": "q = (1/9, 1/9, 0)", "equivalent_wavevectors": 4, "frequency_cm-1": 85, "speed_km_per_s": 5.6, "lifetime_ps": 5.3, "percent_of_heat": 2.1}, {"branch": 1, "at": "q = (1/9, 0, 2/3)", "equivalent_wavevectors": 8, "frequency_cm-1": 39, "speed_km_per_s": 3.1, "lifetime_ps": 9.0, "percent_of_heat": 1.8}, {"branch": 1, "at": "q = (1/9, 1/9, 1/3)", "equivalent_wavevectors": 8, "frequency_cm-1": 36, "speed_km_per_s": 3.4, "lifetime_ps": 5.8, "percent_of_heat": 1.6}], "heat_capacity_weighted_anharmonic_linewidth_percent_of_frequency": 6.8, "cubic_forces_at_classical_thermal_displacements_percent_of_harmonic": 25, "four_phonon_percent_of_heat_carrying_phonons_scattering": 15, "tunnelling_percent_of_conductivity": 21}, "ground_state": {"method": "r²SCAN+U", "program": "dft", "energy_above_hull_meV_per_atom": 123, "magnetic_order": "antiferromagnetic"}, "notes_on_the_results": {"notes": ["The forces are those of the antiferromagnetic state that was calculated, at 0 K. Its spins then have less symmetry than the crystal, so the fit averages the force constants over their domains, and misses the harmonic forces by 1.6%. Heat that the spins carry is left out, and so is their scattering of phonons. That scattering would lower the lattice's part, above all where the spins are disordered. In our test at 300 K, MnF₂, MnO and MnTe, and NiO and Fe₂O₃ with a U, came out at 0.7 to 1.4 times their measured conductivities, but Cr₂O₃ at 3.4 times.", "The conductivity would be 16% higher without four-phonon scattering, and 1% lower in the relaxation-time approximation.", "Our own correction for the longest sound waves, which phono3py's mesh samples poorly, gives 8% of the conductivity.", "At 600 K its phonons are strongly damped. Heat then also shifts their frequencies, which is left out, and can change the value by a third or more.", "A separate calculation of its harmonic spectrum, by frozen waves, found no imaginary mode at its own wavevectors.", "The remaining notes are on the crystal's structure and ground state.", "The lowest calculated mixture of competing phases rests on the fitted energy of Ni, with which that metal's compounds are usually off by 0.1 eV for each of its atoms, and seldom by over 0.3. Alloys and other metal-rich compounds of Ni are left out in r²SCAN+U, and one of them might lower the mixture."]}, "run_times": {"this_property": ["Drawing of randomly displaced supercells: 3 s on 4 vCPUs (Intel Xeon).", "r²SCAN+U single point, 40 runs (spin-polarised): from 46 s (150 atoms, 2 k-points) to 4.0 min (150 atoms, 8 k-points) on 16 vCPUs (AMD EPYC), summing to 69 min.", "PBEsol+U single point (30 atoms, 20 k-points, spin-polarised): 15 s on 4 vCPUs (AMD EPYC).", "PBEsol+U single point, 2 runs (30 atoms, spin-polarised): 24 s (160 k-points) and 54 s (100 k-points) on 16 vCPUs.", "PBEsol+U relaxation (30 atoms, 48 k-points, spin-polarised, 7 steps): 19 s on 16 vCPUs (AMD EPYC).", "PBEsol+U single point with band energies, 3 runs (30 atoms, 100 k-points, spin-polarised): from 19 s (bands at 10 k-points) to 40 s (bands at 78 k-points) on 16 vCPUs (AMD EPYC), summing to 79 s.", "PBEsol+U DFPT permittivity and Born charges with their ground state (30 atoms, 60 k-points, 72-point k-mesh for the field's response in a reduced basis, spin-polarised): 7.0 min on 32 vCPUs (AMD EPYC).", "phono3py and FourPhonon, phonon Boltzmann transport with three-phonon scattering and randomly sampled four-phonon processes, after a fit of force constants to given forces (15 atoms, 486 three-phonon q-points): 5.4 min on 16 vCPUs (AMD EPYC).", "Together these used 24 vCPU-hours."]}}